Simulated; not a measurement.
{"formula": "Sr3WO6", "space_group": "Cc", "property": "vacancy", "of": {"defect": "Sr vacancy", "charge": 0}, "method": {"name": "r²SCAN supercell, relaxed in a fixed cell", "program": "dft", "known_error": "In 25 pure metals the vacancy's energy was 0.3 eV from the measured one on average and up to 1.1 eV off, and five vacancies other than O's in compounds with a gap were 0.2 to 1.1 eV too low; no alloy or metallic compound was checked, and of magnetic compounds only two oxides, whose O vacancies were 0.3 and 0.9 eV too high."}, "notes": ["Those differ slightly, which adds to the error of any difference between the runs, and can by itself fail a check.", "Only the neutral defect was calculated, though in a crystal with a gap a charged one may cost less.", "An element's sites are numbered in the order in which the structure lists them.", "The values leave out spin–orbit coupling.", "The remaining notes are on the crystal's structure and ground state.", "In a wide-gap oxide of Ti, V, Nb, Ta, Mo or W, the gap in r²SCAN is typically 0 to 15% below the measured edge of absorption, by our tests."], "structure": {"cell": {"a": 10.074, "b": 17.693, "c": 10.182, "beta": 108.66}, "sites": [["Sr", "4a", 0, 0.0674, 0], ["Sr", "4a", 0.0606, 0.259, 0.8729], ["Sr", "4a", 0.0664, 0.1046, 0.3821], ["Sr", "4a", 0.1001, 0.4251, 0.4006], ["Sr", "4a", 0.3269, 0.4051, 0.124], ["Sr", "4a", 0.335, 0.2645, 0.6063], ["Sr", "4a", 0.3382, 0.0918, 0.1838], ["Sr", "4a", 0.4192, 0.223, 0.9697], ["Sr", "4a", 0.4344, 0.0756, 0.5438], ["W", "4a", 0.2027, 0.0846, 0.7504], ["W", "4a", 0.2052, 0.4179, 0.7557], ["W", "4a", 0.2107, 0.2542, 0.2606], ["O", "4a", 0.0429, 0.382, 0.6104], ["O", "4a", 0.049, 0.0235, 0.7591], ["O", "4a", 0.0768, 0.156, 0.6282], ["O", "4a", 0.0905, 0.4148, 0.8762], ["O", "4a", 0.0923, 0.1701, 0.1723], ["O", "4a", 0.1028, 0.3165, 0.1215], ["O", "4a", 0.1184, 0.2708, 0.393], ["O", "4a", 0.1503, 0.4805, 0.1982], ["O", "4a", 0.2006, 0.137, 0.9156], ["O", "4a", 0.2052, 0.0276, 0.5826], ["O", "4a", 0.2728, 0.316, 0.8165], ["O", "4a", 0.3098, 0.4119, 0.6287], ["O", "4a", 0.3197, 0.1755, 0.3923], ["O", "4a", 0.3421, 0.333, 0.3598], ["O", "4a", 0.3403, 0.0122, 0.8515], ["O", "4a", 0.3435, 0.2375, 0.1661], ["O", "4a", 0.3542, 0.4579, 0.9083], ["O", "4a", 0.3646, 0.1434, 0.7425]], "relaxed_in": "r²SCAN", "starting_structure": "a calculated one from the Materials Project"}, "values": {"formation_energy_with_its_atom_put_in_its_element_eV": null, "element_as": null, "change_of_net_moment_muB": null}, "ground_state": {"method": "r²SCAN", "program": "dft", "energy_above_hull_meV_per_atom": 0, "magnetic_order": "none"}, "notes_on_the_results": {"notes": ["Its energy isn't settled. Of the 24 atoms over 5.0 Å away, it moves 4 by more than the 0.5 Å that is allowed. The largest such move is O's 0.59 Å, so the supercell may be too small for it, or the crystal unstable. In a supercell of 60 atoms that repeats every 10.1 Å, the calculation gave 6.83 eV for the vacancy on Sr3, against fcc Sr (space group Fm-3m, ferromagnetic in r²SCAN, unlike the real metal; the moments lower that metal by about 8 meV per Sr atom). A lone vacancy's energy in this crystal may be very different, so nothing here counts as a value. A learned potential (PET-OMat) gave DFT its first guess. 12 further starting structures for DFT, on three of the sites, had a new bond between two of the vacancy's anions. Those gave no clearly lower form."]}, "run_times": {"this_property": ["The learned potential PET-OMat, relaxations of a supercell with a vacancy (59 atoms, 9 defect positions): 21 min on 16 vCPUs (AMD EPYC).", "r²SCAN relaxation in a fixed cell, 67 runs (8 k-points): from 29 s (59 atoms, 7 steps) to 5.6 min (59 atoms, spin-polarised, 23 steps) on 16 vCPUs, summing to 91 min.", "r²SCAN single point, 119 runs: from 19 s (59 atoms, 8 k-points) to 68 s (59 atoms, 3×3×3 k-mesh) on 16 vCPUs (AMD EPYC), summing to 75 min.", "r²SCAN single point, 15 runs (59 atoms, 8 k-points, spin-polarised): 77 s to 1.9 min each on 16 vCPUs (AMD EPYC), summing to 24 min.", "Together these used 56 vCPU-hours.", "Its runs, timed or not, include those on the perfect crystal, but not any shared ones behind its element's energy."]}}